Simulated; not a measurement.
{"formula": "KCl", "space_group": "Fm-3m", "property": "a first look at the mean thermal expansion and, from orthorhombic up, each axis's", "method": {"name": "quasi-harmonic phonons in a learned potential, starting from the crystal as relaxed in r²SCAN+rVV10", "program": "the learned potential PET-OMAD", "settings": {"potential": "PET-OMAD"}, "run_in": "PET-OMAD", "by_quantity": ["bulk modulus: PET-OMAD, Reuss's bound at 300 K, on a structure that the potential relaxed and DFT didn't", "Grüneisen parameter, linear thermal expansion: PET-OMAD, quasi-harmonic to first order, on a structure that the potential relaxed and DFT didn't, at 300 K", "heat capacity: PET-OMAD, quasi-harmonic to first order, at constant pressure, on a structure that the potential relaxed and DFT didn't, at 300 K"], "in_general": "The potential, not DFT, relaxes the crystal, whose phonons are calculated with it pulled and pushed. Grüneisen's relation gives the expansion, at the volume of 0 K. A potential's phonons can change erratically with strain. Which axis expands most is often wrong. The potential gives the forces and stresses. Our own scripts relax the crystal and take its compliance and force constants by finite differences, phonopy interpolates those, and the scripts sum over the modes.", "caveats": ["This first-order formula was chosen here over the full quasi-harmonic one because it matched measured expansions better, and this crystal may have been among those compared."]}, "values": {"mean_linear_thermal_expansion_at_300_K_by_a_learned_potential_in_10⁻⁶/K": 40.2, "mean_linear_thermal_expansion_from_300_to_1000_K_by_a_learned_potential_in_10⁻⁶/K": null, "mean_Grüneisen_parameter_at_300_K_by_a_learned_potential": 1.59, "thermal_pressure_coefficient_at_300_K_by_a_learned_potential_in_MPa/K": 2.09, "Reuss_bulk_modulus_at_300_K_by_a_learned_potential_in_GPa": "15.1 (and 18.1 at 0 K without vibrations)", "heat_capacity_at_constant_pressure_at_300_K_by_a_learned_potential_in_J/(K·mol_of_atoms)": 25.7, "thermal_expansion_along_a_at_300_K_by_a_learned_potential_in_10⁻⁶/K": 40.2, "thermal_expansion_along_b_at_300_K_by_a_learned_potential_in_10⁻⁶/K": 40.2, "thermal_expansion_along_c_at_300_K_by_a_learned_potential_in_10⁻⁶/K": 40.2}, "structure": {"cell": {"a": 6.234}, "sites": [["K", "4a", 0, 0, 0], ["Cl", "4b", 0.5, 0.5, 0.5]], "relaxed_in": "r²SCAN+rVV10", "starting_structure": "a measured one from the Crystallography Open Database"}, "notes_on_the_results": {"notes": ["Thermal expansion, quasi-harmonic to first order, in the learned potential PET-OMAD, which learned PBEsol. The potential itself relaxed the crystal, to 30.29 Å³ per atom, and every value here is for that structure, which DFT didn't relax. The phonons are on a dense mesh, with the crystal pulled and pushed a little. It leaves out electrons, spins, defects, melting and other changes of phase, and any anharmonicity beyond the modes' shift with strain.", "At 300 K the mean linear coefficient is 40.2 × 10⁻⁶/K. The mean coefficient is 32.2 at 100 K, 38.8 at 200 K and 40.7 at 400 K. By 500 K its mean length has changed by over 1.7%, beyond which this first-order theory isn't trusted. At face value, and if the crystal stays solid, it gives an average of 41.1 from 300 to 1000 K, which isn't counted as a result. The modes and the stiffness are kept as at 0 K, so a real crystal's coefficient usually rises further when hot.", "At 300 K the coefficient is the mean Grüneisen parameter, 1.59, times the heat capacity, 1.31 J/(K cm³), over three times the bulk modulus, 17.3 GPa by Reuss's bound, all at the volume that zero-point motion gives at 0 K. The first two multiply to the thermal pressure coefficient, by which the pressure rises at fixed volume: 2.09 MPa/K.", "The lowest third of the modes, at 72 cm⁻¹ on average and with 54% of their kinetic energy on K, have a Grüneisen parameter of 0.68, and add 5.8 × 10⁻⁶/K to the mean coefficient. For the middle third (114 cm⁻¹, 57% on Cl) those are 1.93 and 16.3, and for the highest (143 cm⁻¹, 53% on K) 2.17 and 18.1.", "Zero-point motion changes the static crystal's volume by +1.07%, and warming to 300 K by a further +2.79%. That takes the bulk modulus from the static crystal's 18.1 GPa to 15.1. The heat capacity at 300 K is 24.3 J/(K·mol of atoms) at constant volume, and 25.7 at constant pressure."]}, "run_times": {"this_calculation": ["The learned potential PET-OMAD, relaxation (2 atoms): 11 s on 4 vCPUs (AMD EPYC).", "The learned potential PET-OMAD, relaxation, and quasi-harmonic phonons in supercells (2-atom unit cell): 38 s on 4 vCPUs (AMD EPYC).", "Together these used 3.3 vCPU-minutes."]}}